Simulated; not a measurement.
{"formula": "PtAuZn4", "space_group": "C2/m", "property": "plasma frequency and Fermi velocity", "method": {"name": "r²SCAN", "program": "The DFT code and BoltzTraP2 26.3.1", "known_error": "In our tests on 28 metals, its plasma frequencies missed the measured ones by 13% in the median and were mostly too high, most of all in the magnets Fe and FeSn, at 1.7 and 2.6 times the measured."}, "notes": ["BoltzTraP2 interpolated the bands from 4224 irreducible k-points. The sums over the Fermi surface are at 300 K, without spin–orbit coupling. The plasma frequency is Drude's, unscreened. All electrons are taken to have one mean free path λ, which isn't calculated. Correlations that make electrons heavier are left out."], "values": {"plasma_frequency_eV": 7.5, "rms_fermi_velocity_1e5_m_per_s": 11.1, "resistivity_times_mean_free_path_1e-16_ohm_m2": 10.4, "lowest_plasma_frequency_eV": 6.19, "highest_plasma_frequency_eV": 8.12, "resistivity_times_mean_free_path_along_best_axis_1e-16_ohm_m2": 9.09, "resistivity_times_mean_free_path_along_worst_axis_1e-16_ohm_m2": 14.4}, "structure": {"cell": {"a": 5.657, "b": 6.372, "c": 5.85, "beta": 98.16}, "sites": [["Pt", "2a", 0, 0, 0], ["Au", "2d", 0, 0.5, 0.5], ["Zn", "8j", 0.2486, 0.2793, 0.2392]], "relaxed_in": "r²SCAN", "starting_structure": "a calculated one from the Alexandria database"}, "ground_state": {"method": "r²SCAN", "program": "dft", "energy_above_hull_meV_per_atom": 83, "magnetic_order": "none"}, "notes_on_the_results": {"notes": ["The plasma frequency is 8.12 eV along b, 8.03 along [10−1] and 6.19 at 2° from [101], with a root mean square of 7.50. On their own k-mesh, these sums have 0.31 states per eV and atom at the Fermi level.", "The resistivity times λ is 9.09 × 10⁻¹⁶ Ω m² along b, 9.15 at 2° from [10−1] and 14.4 along [101], with a harmonic mean of 10.4."]}, "run_times": {"this_property": ["r²SCAN single point with band energies (6 atoms, 432 k-points, bands at 204 k-points): 38 s on 4 vCPUs (Intel Xeon).", "r²SCAN single point with band energies, 7 runs (6 atoms, 432 k-points): from 14 s (bands at 553 k-points) to 35 s (bands at 2,112 k-points) on 16 vCPUs (Intel Xeon), summing to 2.3 min.", "BoltzTraP2, band interpolation and Boltzmann transport, 3 runs (6 atoms): from 7 s (5 bands, 204 irreducible k-points) to 15 s (6 bands, 1,531 irreducible k-points) on 4 vCPUs (AMD EPYC), summing to 30 s.", "BoltzTraP2, band interpolation and Boltzmann transport (6 atoms, 6 bands, 4,224 irreducible k-points): 46 s on 32 vCPUs (Intel Xeon).", "Together these used 66 vCPU-minutes."]}}